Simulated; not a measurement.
{"material": "Sn(100) on MoC(10−10) (tungsten carbide structure)", "family": "metal films on conducting carbides and nitrides", "design": {"metal": "Sn(100)", "substrate": "MoC(10-10)"}, "interface": "Sn(100) on MoC(10−10) (tungsten carbide structure)", "metal_structure": "β-tin", "model": "A clean film on a clean face, at 0 K. It is strained to a common cell with at least six of its atoms to a layer, and never to a smaller one or a multiple of that, even where the two lattices match, so it usually meets the face at many different sites. The work of adhesion is the work to part them, or twice the metal's surface energy if that is less. The contact angle follows from it by the Young–Dupré equation.", "method": "r²SCAN+rVV10 with PAW at 450 eV, in the DFT code. The learned potential PET-MAD searched for the face's reconstruction and the film's placing, and DFT relaxed the lowest that it found, with the ceramic's lower half held and the film's outer layers rigid. There is no dipole correction. Each material's crystal and surface energy, and an insulator's band edges, were calculated once beforehand, and aren't among this design's timed runs.", "check_against_measurements": {"summary": "The work of adhesion was compared with published wetting, mostly read at second hand (Samsonov 1980, Xiao 1996, Nicholas 1998, Frage 2002, and others). Nearly all is of liquid drops, whose works were divided by 0.78, the median ratio of the liquids' measured tensions to the calculated surface energies. Only six pairs on these crystals were scored, too few for a verdict. Changes between Ag, Cu, Co and Ni on TiN were 0.89 J/m² off, against 1.68 for predicting none. The one change of substrate was 2.7 J/m² off, against a single doubtful angle for Co on ZrN, so the least change is supported only for a change of metal. On TiN and TiC, Ag, Cu, Co and Sn came out 0.5 to 1.2 J/m² too high. Pairs that reacted in the laboratory or were disputed were left out, though some are allowed here, such as Co on TiC. The angle was not scored, and the height is unchecked. Those six are all on the rock salt structure. Two that were found later, Cu on Mo₂C and Ag on Ti₂SnC, were missed by 0.1 and 0.2 J/m². The second was calculated to wet fully, so its value is just twice silver's surface energy. The other structures are unchecked, as are films of Sb, Bi and compounds.", "properties": {"work of adhesion": {"bar": "missed, with an error in a change of 1.30 J/m² where at most 0.45 was allowed, on 4 independent changes where 8 were needed", "least_change_taken_as_resolved": "1.5 J/m²"}}}, "work_of_adhesion_J_per_m2": 1.19, "work_to_part_J_per_m2": 2.13, "work_to_part_before_sides_relax_J_per_m2": 2.47, "work_to_part_by_PET_MAD_J_per_m2": 1.4, "given_back_as_sides_relax_J_per_m2": {"film": 0.16, "ceramic": 0.18}, "contact_angle_degrees": 0, "metal_surface_energy_J_per_m2": 0.59, "ceramic_surface_energy_mean_of_both_faces_J_per_m2": 3.73, "first_layer_above_highest_ceramic_atom_angstrom": 2.12, "first_layer_to_nearest_ceramic_atom": {"Sn–Mo": {"least_angstrom": 3.05, "mean_angstrom": 3.26, "film_atoms": 8, "film_atoms_near_the_least": 6, "near_means_within_angstrom": 0.35}, "Sn–C": {"least_angstrom": 2.22, "mean_angstrom": 2.3, "film_atoms": 8, "film_atoms_near_the_least": 8, "near_means_within_angstrom": 0.35}}, "in_the_top_angstrom_of_a_cell_of_the_bare_face": "1 C and 1 Mo", "area_angstrom2": 73.6, "film_principal_strains": [0.0132, -0.0187], "angle_as_laid_between_film_shortest_in_plane_bond_and_face_shortest_repeat_degrees": 45.9, "k_mesh": [4, 2, 1], "crystals": ["MoC is indexed in P-6m2, with a = 2.906 Å, c = 2.815 Å, as DFT relaxed it. It started from the Materials Project's entry mp-2305, which PET-MAD relaxed first."], "structure_relaxed_by_PET_MAD": {"cell_angstrom": [[-2.906, -5.63, 0.0], [11.624, -2.815, 0.0], [0.0, 0.0, 30.479]], "elements": ["Mo", "Mo", "Mo", "Mo", "Mo", "Mo", "Mo", "Mo", "Mo", "C", "C", "C", "C", "C", "C", "C", "C", "C", "Mo", "Mo", "Mo", "Mo", "Mo", "Mo", "Mo", "Mo", "Mo", "C", "C", "C", "C", "C", "C", "C", "C", "C", "Mo", "Mo", "Mo", "Mo", "Mo", "Mo", "Mo", "Mo", "Mo", "C", "C", "C", "C", "C", "C", "C", "C", "C", "Mo", "Mo", "Mo", "Mo", "Mo", "Mo", "Mo", "Mo", "Mo", "C", "C", "C", "C", "C", "C", "C", "C", "C", "Sn", "Sn", "Sn", "Sn", "Sn", "Sn", "Sn", "Sn", "Sn", "Sn", "Sn", "Sn", "Sn", "Sn", "Sn", "Sn", "Sn", "Sn", "Sn", "Sn", "Sn", "Sn", "Sn", "Sn", "Sn", "Sn", "Sn", "Sn", "Sn", "Sn", "Sn", "Sn"], "positions_angstrom": [[7.27, -4.221, 5.885], [4.364, -4.221, 5.885], [1.458, -4.221, 5.885], [-1.448, -4.221, 5.885], [4.364, -7.036, 5.885], [4.364, -1.406, 5.885], [1.458, -1.406, 5.885], [10.176, -4.221, 5.885], [7.27, -7.036, 5.885], [5.816, -2.814, 5.5], [2.91, -2.814, 5.5], [0.004, -2.814, 5.5], [8.722, -5.629, 5.5], [2.91, -5.629, 5.5], [0.004, -5.629, 5.5], [-2.902, -5.629, 5.5], [8.722, -2.814, 5.5], [5.816, -5.629, 5.5], [8.718, -5.63, 8.004], [5.812, -5.63, 8.004], [2.906, -5.63, 8.004], [0.0, -5.63, 8.004], [8.718, -2.815, 8.004], [5.812, -2.815, 8.004], [2.906, -2.815, 8.004], [0.0, -2.815, 8.004], [0.0, -0.0, 8.004], [7.265, -4.222, 8.832], [4.359, -4.222, 8.832], [1.453, -4.222, 8.832], [-1.453, -4.222, 8.832], [4.359, -7.037, 8.832], [4.359, -1.408, 8.832], [1.453, -1.408, 8.832], [10.171, -4.222, 8.832], [7.265, -7.037, 8.832], [7.264, -5.632, 10.508], [4.357, -5.632, 10.507], [1.451, -5.631, 10.507], [-1.454, -5.629, 10.507], [7.264, -2.818, 10.506], [4.358, -2.818, 10.507], [1.454, -2.817, 10.507], [-1.453, -2.816, 10.507], [10.17, -2.816, 10.507], [5.812, -4.232, 11.342], [2.905, -4.23, 11.342], [-0.001, -4.228, 11.343], [8.714, -7.04, 11.342], [2.902, -7.046, 11.342], [2.906, -1.413, 11.344], [0.003, -1.412, 11.343], [8.721, -4.231, 11.342], [5.806, -7.045, 11.343], [8.719, -5.633, 13.028], [5.808, -5.639, 13.026], [2.9, -5.638, 13.023], [-0.002, -5.632, 13.026], [8.717, -2.822, 13.023], [5.812, -2.825, 13.022], [2.908, -2.821, 13.025], [0.002, -2.816, 13.025], [8.716, -8.446, 13.022], [7.275, -4.237, 13.769], [4.362, -4.237, 13.776], [1.448, -4.229, 13.777], [-1.466, -4.224, 13.773], [4.342, -7.05, 13.774], [4.354, -1.419, 13.786], [1.458, -1.411, 13.785], [10.188, -4.228, 13.771], [7.245, -7.044, 13.77], [-0.073, -7.114, 15.776], [5.06, -9.913, 15.938], [-1.642, -9.928, 16.007], [6.343, -7.086, 15.885], [-3.256, -7.021, 15.828], [1.834, -9.865, 15.987], [-4.9, -9.796, 15.971], [3.104, -7.015, 15.794], [-1.994, -4.562, 19.123], [3.057, -7.316, 19.11], [-3.526, -7.325, 19.11], [1.592, -10.184, 19.116], [0.05, -6.827, 19.111], [5.09, -9.584, 19.124], [-1.411, -9.573, 19.122], [6.623, -6.804, 19.111], [-0.272, -7.434, 22.045], [4.813, -10.249, 22.045], [-1.725, -10.249, 22.045], [6.266, -7.434, 22.045], [-3.178, -6.73, 22.045], [1.907, -9.545, 22.045], [-4.631, -9.545, 22.045], [3.36, -6.73, 22.045], [-2.088, -4.619, 24.979], [2.997, -7.434, 24.979], [-3.541, -7.434, 24.979], [1.544, -10.249, 24.979], [0.091, -6.73, 24.979], [5.177, -9.545, 24.979], [-1.362, -9.545, 24.979], [6.63, -6.73, 24.979]]}, "structure_relaxed_by_DFT": {"cell_angstrom": [[-2.906, -5.63, 0.0], [11.624, -2.815, 0.0], [0.0, 0.0, 30.479]], "elements": ["Mo", "Mo", "Mo", "Mo", "Mo", "Mo", "Mo", "Mo", "Mo", "C", "C", "C", "C", "C", "C", "C", "C", "C", "Mo", "Mo", "Mo", "Mo", "Mo", "Mo", "Mo", "Mo", "Mo", "C", "C", "C", "C", "C", "C", "C", "C", "C", "Mo", "Mo", "Mo", "Mo", "Mo", "Mo", "Mo", "Mo", "Mo", "C", "C", "C", "C", "C", "C", "C", "C", "C", "Mo", "Mo", "Mo", "Mo", "Mo", "Mo", "Mo", "Mo", "Mo", "C", "C", "C", "C", "C", "C", "C", "C", "C", "Sn", "Sn", "Sn", "Sn", "Sn", "Sn", "Sn", "Sn", "Sn", "Sn", "Sn", "Sn", "Sn", "Sn", "Sn", "Sn", "Sn", "Sn", "Sn", "Sn", "Sn", "Sn", "Sn", "Sn", "Sn", "Sn", "Sn", "Sn", "Sn", "Sn", "Sn", "Sn"], "positions_angstrom": [[7.27, -4.221, 5.885], [4.364, -4.221, 5.885], [1.458, -4.221, 5.885], [-1.448, -4.221, 5.885], [4.364, -7.036, 5.885], [4.364, -1.406, 5.885], [1.458, -1.406, 5.885], [10.176, -4.221, 5.885], [7.27, -7.036, 5.885], [5.816, -2.814, 5.5], [2.91, -2.814, 5.5], [0.004, -2.814, 5.5], [8.722, -5.629, 5.5], [2.91, -5.629, 5.5], [0.004, -5.629, 5.5], [-2.902, -5.629, 5.5], [8.722, -2.814, 5.5], [5.816, -5.629, 5.5], [8.718, -5.63, 8.004], [5.812, -5.63, 8.004], [2.906, -5.63, 8.004], [0.0, -5.63, 8.004], [8.718, -2.815, 8.004], [5.812, -2.815, 8.004], [2.906, -2.815, 8.004], [0.0, -2.815, 8.004], [0.0, -0.0, 8.004], [7.265, -4.222, 8.832], [4.359, -4.222, 8.832], [1.453, -4.222, 8.832], [-1.453, -4.222, 8.832], [4.359, -7.037, 8.832], [4.359, -1.408, 8.832], [1.453, -1.408, 8.832], [10.171, -4.222, 8.832], [7.265, -7.037, 8.832], [7.264, -5.631, 10.525], [4.357, -5.631, 10.525], [1.452, -5.631, 10.524], [-1.453, -5.63, 10.524], [7.263, -2.816, 10.524], [4.358, -2.816, 10.524], [1.454, -2.816, 10.524], [-1.453, -2.816, 10.525], [10.17, -2.816, 10.524], [5.81, -4.226, 11.356], [2.905, -4.224, 11.354], [-0.0, -4.223, 11.355], [8.716, -7.037, 11.355], [2.902, -7.038, 11.356], [2.906, -1.409, 11.357], [0.001, -1.409, 11.356], [8.719, -4.224, 11.355], [5.809, -7.038, 11.356], [8.718, -5.631, 13.028], [5.807, -5.634, 13.032], [2.898, -5.631, 13.029], [-0.005, -5.63, 13.026], [8.718, -2.819, 13.022], [5.813, -2.82, 13.024], [2.91, -2.82, 13.028], [0.004, -2.815, 13.03], [8.716, -8.442, 13.022], [7.293, -4.226, 13.743], [4.371, -4.23, 13.755], [1.447, -4.223, 13.753], [-1.478, -4.222, 13.747], [4.329, -7.043, 13.73], [4.352, -1.412, 13.752], [1.472, -1.407, 13.74], [10.202, -4.225, 13.736], [7.232, -7.038, 13.74], [-0.071, -7.081, 15.755], [5.069, -9.879, 15.913], [-1.621, -9.878, 15.968], [6.366, -7.055, 15.874], [-3.286, -7.037, 15.817], [1.818, -9.85, 15.96], [-4.905, -9.829, 15.941], [3.135, -7.004, 15.782], [-2.084, -4.649, 19.04], [2.994, -7.428, 19.01], [-3.576, -7.437, 19.016], [1.518, -10.285, 19.035], [0.096, -6.689, 19.01], [5.162, -9.476, 19.037], [-1.345, -9.456, 19.04], [6.659, -6.668, 19.028], [-0.276, -7.421, 21.976], [4.81, -10.236, 21.976], [-1.729, -10.236, 21.976], [6.263, -7.421, 21.976], [-3.182, -6.717, 21.976], [1.904, -9.532, 21.976], [-4.635, -9.532, 21.976], [3.357, -6.717, 21.976], [-2.092, -4.606, 24.91], [2.994, -7.421, 24.91], [-3.545, -7.421, 24.91], [1.541, -10.236, 24.91], [0.088, -6.717, 24.91], [5.173, -9.532, 24.91], [-1.366, -9.532, 24.91], [6.626, -6.717, 24.91]]}, "work_of_adhesion_is_capped": "The calculated work to part is larger than the metal's own work of cohesion, so the work of adhesion is the latter. The work to part is the interface's, and a margin of under about 0.1 J/m² doesn't settle which would break first.", "run_times": ["search of a film's placings with PET-MAD (104 atoms): 78 s on 16 vCPUs (AMD EPYC).", "r²SCAN+rVV10 relaxation of a slab, 5 runs (32 to 104 atoms): 62 to 202 s each on 16 vCPUs (AMD EPYC, Intel Xeon)."]}